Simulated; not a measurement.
{"formula": "SrNiRh", "space_group": "Imma", "property": "plasma frequency and Fermi velocity", "method": {"name": "r²SCAN", "program": "The DFT code and BoltzTraP2 26.3.1", "known_error": "In our tests on 28 metals, its plasma frequencies missed the measured ones by 13% in the median and were mostly too high, most of all in the magnets Fe and FeSn, at 1.7 and 2.6 times the measured."}, "notes": ["BoltzTraP2 interpolated the bands from 1116 irreducible k-points. The sums over the Fermi surface are at 300 K, without spin–orbit coupling. The plasma frequency is Drude's, unscreened. All electrons are taken to have one mean free path λ, which isn't calculated. Correlations that make electrons heavier are left out.", "These are the figures of the magnetic order that is given, and can change much with that order."], "caution": "The crystal's structure or ground state is in some doubt; see the notes after the results.", "structure": {"cell": {"a": 5.223, "b": 5.474, "c": 7.465}, "sites": [["Sr", "4e", 0, 0.25, 0.6244], ["Ni", "4c", 0.25, 0.25, 0.25], ["Rh", "4a", 0, 0, 0]], "relaxed_in": "r²SCAN", "starting_structure": "a calculated one from the Alexandria database"}, "values": {"plasma_frequency_eV": 3.06, "rms_fermi_velocity_1e5_m_per_s": 3.28, "resistivity_times_mean_free_path_1e-16_ohm_m2": 19.2, "lowest_plasma_frequency_eV": 2.36, "highest_plasma_frequency_eV": 3.91, "resistivity_times_mean_free_path_along_best_axis_1e-16_ohm_m2": 13.7, "resistivity_times_mean_free_path_along_worst_axis_1e-16_ohm_m2": 28.7}, "ground_state": {"method": "r²SCAN", "program": "dft", "energy_above_hull_meV_per_atom": 36, "magnetic_order": "antiferromagnetic", "kind_of_order_is_decided_in_this_method": false}, "notes_on_the_results": {"notes": ["The plasma frequency is 3.91 eV along b, 2.70 along a and 2.36 along c, with a root mean square of 3.06. On their own k-mesh, these sums have 0.59 states per eV and atom at the Fermi level.", "The resistivity times λ is 13.7 × 10⁻¹⁶ Ω m² along b, 20.6 along a and 28.7 along c, with a harmonic mean of 19.2.", "The remaining notes are on the crystal's structure and ground state.", "The magnetic order is undecided, since the lowest states are too close to rank with confidence. DFT often gives a metal weak moments that the real one lacks, so this one's may not be real."]}, "run_times": {"this_property": ["r²SCAN single point with band energies, 9 runs (12 atoms, 400 k-points, spin-polarised): from 35 s (bands at 72 k-points) to 74 s (bands at 320 k-points) on 16 vCPUs (AMD EPYC), summing to 7.5 min.", "BoltzTraP2, band interpolation and Boltzmann transport, 4 runs (12 atoms, 18 bands): from 4 s (72 irreducible k-points) to 11 s (1,116 irreducible k-points) on 4 vCPUs (AMD EPYC), summing to 27 s.", "Together these used 2.0 vCPU-hours."]}}